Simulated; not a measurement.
{"material": "amorphous SiO₂/largely crystalline HfO₂ with an oxide layer of Ba", "family": "dipole layers between amorphous silica and largely crystalline hafnia", "design": {"dopant": "Ba", "codopant": null, "share": 50}, "added_cations_1e14_per_cm2": {"Ba": 7.26}, "method": "Learned potentials made this structure. NEP89 quenched the two films, and PET-MAD relaxed them, and then, with every mass set to 25 u, melted the middle of the stack at 5000 K, held it at 3200 K for 4.5 ps, cooled it to 1400 K in 9 ps and then to 100 K, and relaxed it. r²SCAN at 500 eV (PAW, Γ point, dipole correction) then relaxed it for up to 12 steps, towards 0.12 eV/Å. Atoms tagged 0 stayed where the potentials put them, and those tagged 2 moved as one body. The undoped stacks' and crystalline oxides' values were calculated beforehand in the DFT code, with the same PAW files. A threshold shift is the vacuum step of a blank, which is the same stack with a layer of HfO₂, less this stack's.", "check_against_measurements": "This method missed its check: for six elements, differences between mean shifts were 0.32 V off, where 0.25 was allowed and predicting no change gives 0.44. That supports a large change's direction, and not its size. The other quantities are unchecked. No measured shift was compared for Ba.", "limits": "There is no silicon channel, gate metal or fixed charge, and the layer was put at the interface by hand. The potentials have no explicit long-range electrostatics. PET-MAD's energies favour large dipoles more than r²SCAN's do, so it probably exaggerates differences between layers. The slab's free faces can set its gap. The melt's height is fixed by an assumed volume for each oxide, which the added thickness mostly repeats.", "note": "This is one small glass. Its step scatters from glass to glass by 0.6 to 1.2 V, depending on the layer, so only the mean of many is a prediction. A state's shares are as the DFT code divides it among the atoms, and another division would give other shares.", "zero_of_the_shifts": "The blank only adds HfO₂ to HfO₂, which should shift nothing, yet its vacuum step lies 0.26 ± 0.05 V from that of the stack with no layer, for an unknown cause. So the zero of these shifts is unsure by about that much, and those from the blank were mostly more negative than the measured ones.", "threshold_shift_of_all_cells_V": {"mean": -1.329, "standard_error": 0.079, "cells": 126, "mean_from_the_stack_with_no_layer": -1.066}, "r2SCAN": {"vacuum_step_hafnia_less_silica_eV": 0.86, "slab_gap_eV": 3.087, "highest_filled_state_shares": {"Si": 0.0, "O": 0.93, "Hf": 0.04, "Ba": 0.03}, "lowest_empty_state_shares": {"Si": 0.23, "O": 0.72, "Hf": 0.0, "Ba": 0.05}, "threshold_shift_V": -3.002, "largest_force_left_eV_per_angstrom": 0.089, "dopants": {"Ba": {"effective_coordination_number": 5.08, "oxygen_bond_angstrom": 2.679, "share_of_its_oxygens_on_Si": 0.5, "share_of_its_oxygens_on_Hf": 0.5}}, "Si_O_Si_bridges": 44, "oxygens_on_one_Si": 8, "O_O_bonds": 0}, "structure_from_the_learned_potentials": {"cell_angstrom": [10.5, 10.5, 30.0], "elements": "Si Si O O O Si O Si Si O O Si O O Si O O O O O O Si O O Si Si Si Si O O O Si O O O O Si O Si O O O O O Si O O O Si O O Si O Si O O Si O O O Si O Si O O O O O Si O Si O Hf O Hf O O O O O O O O O Hf Hf Hf Hf O O O O O O O Hf Hf Hf O O O O O Hf Hf O O O O Hf O Hf O O O Hf O Hf Hf O Hf O O Hf O O O O Hf Hf Hf O Hf O O O O O Hf O Hf O O O O Ba Ba O Ba O O Ba Ba Ba O O O Ba O Ba", "tags": "1101001110111000010010110100001001100010000000110111110001011111001110111111111111212121212221121122212222212222121221221212122121211121211112221111111111111111", "positions_angstrom": [[8.277, 6.66, 12.487], [5.696, 7.527, 9.643], [6.332, 1.3, 5.358], [3.196, 3.364, 13.572], [5.314, 8.679, 8.566], [4.929, 1.329, 6.212], [4.095, 2.156, 11.409], [8.815, 4.327, 10.66], [3.671, 10.356, 13.733], [9.841, 3.925, 7.085], [5.865, 3.406, 12.831], [1.059, 5.728, 11.158], [1.591, 5.107, 12.556], [1.359, 10.039, 5.605], [8.41, 9.022, 7.552], [3.289, 8.158, 5.785], [5.456, 6.79, 6.582], [7.924, 5.284, 11.653], [3.045, 9.826, 7.798], [9.927, 9.384, 7.123], [4.483, 6.585, 10.205], [8.284, 3.799, 7.547], [2.144, 1.11, 9.961], [10.33, 0.771, 10.981], [10.483, 0.13, 6.25], [0.492, 7.772, 12.978], [7.74, 1.018, 6.133], [6.879, 6.454, 7.276], [4.402, 2.863, 6.292], [0.426, 1.409, 7.12], [1.29, 2.739, 11.776], [3.821, 6.833, 6.564], [3.861, 0.31, 5.522], [9.216, 0.924, 13.628], [9.706, 6.713, 13.339], [8.003, 7.577, 6.947], [0.567, 2.962, 7.512], [3.082, 6.84, 8.043], [0.821, 1.951, 10.452], [7.867, 2.301, 7.119], [8.279, 9.181, 9.144], [9.19, 0.723, 5.379], [6.716, 6.516, 8.895], [3.444, 5.372, 5.938], [4.472, 10.071, 8.571], [1.948, 3.514, 6.937], [8.816, 2.926, 11.381], [4.48, 0.027, 10.096], [2.856, 9.693, 6.168], [2.566, 0.333, 14.747], [10.201, 5.146, 10.515], [3.43, 5.793, 9.21], [6.344, 8.372, 10.841], [9.595, 0.134, 12.315], [8.104, 3.951, 9.139], [0.556, 2.949, 9.13], [3.469, 4.04, 6.887], [1.621, 7.593, 14.067], [7.447, 10.14, 6.914], [7.073, 7.024, 13.444], [4.515, 2.605, 12.972], [3.011, 10.309, 12.2], [1.597, 3.574, 13.158], [1.026, 7.311, 11.465], [3.98, 4.497, 8.392], [5.157, 0.792, 7.746], [2.183, 5.363, 10.062], [8.111, 10.2, 11.578], [3.333, 0.783, 10.982], [7.414, 4.981, 6.851], [7.904, 8.867, 10.688], [10.34, 9.259, 12.791], [7.715, 6.403, 20.336], [5.727, 5.667, 20.062], [7.392, 1.407, 20.578], [7.56, 7.851, 18.862], [9.378, 2.349, 20.788], [6.715, 2.195, 16.103], [9.169, 10.39, 17.017], [2.63, 0.294, 20.437], [2.961, 4.771, 17.264], [6.281, 10.121, 17.366], [2.384, 9.601, 24.633], [8.025, 5.211, 18.684], [2.382, 2.917, 23.108], [2.317, 4.022, 18.902], [5.882, 8.166, 23.113], [9.398, 8.857, 18.485], [4.132, 6.762, 22.627], [5.846, 2.712, 21.078], [9.384, 9.597, 24.638], [7.632, 9.284, 22.82], [2.382, 1.541, 24.58], [9.42, 7.802, 20.742], [4.182, 8.278, 19.035], [4.134, 0.252, 24.205], [7.814, 1.309, 17.438], [0.8, 1.362, 20.458], [2.383, 6.791, 24.583], [0.632, 9.284, 22.817], [0.635, 6.764, 22.626], [9.374, 7.813, 16.813], [0.632, 4.034, 22.815], [5.882, 2.918, 23.108], [7.634, 0.25, 24.206], [2.38, 4.349, 24.634], [7.631, 6.764, 22.627], [2.36, 2.796, 21.002], [4.131, 1.513, 22.624], [7.633, 5.501, 24.206], [0.635, 1.512, 22.622], [9.383, 2.917, 23.107], [9.41, 5.228, 20.788], [5.884, 4.346, 24.637], [7.41, 2.566, 18.994], [4.132, 5.501, 24.208], [7.634, 1.513, 22.623], [6.087, 9.194, 19.144], [0.633, 5.5, 24.205], [9.383, 6.788, 24.58], [2.185, 9.233, 19.185], [4.133, 4.035, 22.82], [2.627, 5.536, 20.207], [9.383, 8.167, 23.112], [2.432, 10.172, 17.562], [4.136, 9.287, 22.816], [9.383, 1.537, 24.576], [7.981, 10.389, 19.411], [2.384, 8.167, 23.11], [4.116, 1.71, 20.519], [0.634, 0.252, 24.204], [0.285, 10.191, 19.516], [4.195, 6.848, 20.531], [5.941, 8.047, 21.018], [5.882, 9.595, 24.642], [2.307, 7.937, 21.007], [9.383, 4.347, 24.635], [5.582, 0.32, 20.228], [9.363, 3.79, 19.044], [0.471, 5.068, 18.79], [0.564, 6.489, 20.42], [5.884, 1.535, 24.575], [7.633, 4.035, 22.818], [5.88, 6.786, 24.583], [3.954, 2.668, 18.789], [4.198, 6.843, 13.297], [4.303, 1.045, 16.557], [4.573, 9.08, 14.057], [5.763, 4.394, 17.808], [0.595, 3.41, 14.359], [0.766, 7.753, 18.774], [6.668, 1.925, 10.567], [8.276, 3.222, 14.149], [0.786, 6.264, 16.303], [4.761, 1.157, 13.687], [0.856, 2.515, 18.851], [9.227, 2.82, 17.222], [0.695, 1.223, 16.137], [8.733, 7.644, 11.243], [7.773, 8.941, 15.21]]}, "structure_after_r2SCAN": {"cell_angstrom": [10.5, 10.5, 30.0], "elements": "Si Si O O O Si O Si Si O O Si O O Si O O O O O O Si O O Si Si Si Si O O O Si O O O O Si O Si O O O O O Si O O O Si O O Si O Si O O Si O O O Si O Si O O O O O Si O Si O Hf O Hf O O O O O O O O O Hf Hf Hf Hf O O O O O O O Hf Hf Hf O O O O O Hf Hf O O O O Hf O Hf O O O Hf O Hf Hf O Hf O O Hf O O O O Hf Hf Hf O Hf O O O O O Hf O Hf O O O O Ba Ba O Ba O O Ba Ba Ba O O O Ba O Ba", "tags": "1101001110111000010010110100001001100010000000110111110001011111001110111111111111212121212221121122212222212222121221221212122121211121211112221111111111111111", "positions_angstrom": [[8.281, 6.709, 12.496], [5.695, 7.527, 9.645], [6.332, 1.3, 5.358], [3.237, 3.484, 13.487], [5.314, 8.679, 8.566], [4.929, 1.329, 6.212], [4.069, 2.17, 11.349], [8.82, 4.379, 10.651], [3.581, 10.444, 13.738], [9.841, 3.925, 7.085], [5.892, 3.395, 12.699], [1.028, 5.783, 11.111], [1.534, 5.154, 12.507], [1.359, 10.039, 5.605], [8.41, 9.022, 7.552], [3.289, 8.158, 5.785], [5.456, 6.79, 6.582], [7.939, 5.316, 11.675], [3.045, 9.826, 7.798], [9.927, 9.384, 7.123], [4.484, 6.581, 10.196], [8.284, 3.799, 7.547], [2.114, 1.087, 9.94], [10.29, 0.811, 10.966], [10.483, 0.13, 6.25], [0.476, 7.848, 12.902], [7.74, 1.018, 6.133], [6.879, 6.454, 7.276], [4.402, 2.863, 6.292], [0.426, 1.409, 7.12], [1.342, 2.756, 11.744], [3.821, 6.833, 6.564], [3.861, 0.31, 5.522], [9.104, 0.997, 13.583], [9.735, 6.763, 13.294], [8.003, 7.577, 6.947], [0.567, 2.962, 7.512], [3.082, 6.84, 8.043], [0.816, 1.961, 10.45], [7.867, 2.301, 7.119], [8.279, 9.181, 9.144], [9.19, 0.723, 5.379], [6.716, 6.516, 8.895], [3.444, 5.372, 5.938], [4.472, 10.071, 8.571], [1.948, 3.514, 6.937], [8.892, 2.988, 11.373], [4.47, 0.024, 10.088], [2.856, 9.693, 6.168], [2.44, 0.538, 14.637], [10.178, 5.226, 10.43], [3.423, 5.792, 9.211], [6.332, 8.382, 10.839], [9.553, 0.193, 12.306], [8.104, 3.951, 9.139], [0.556, 2.949, 9.13], [3.469, 4.04, 6.887], [1.64, 7.724, 13.958], [7.447, 10.14, 6.914], [7.081, 7.108, 13.437], [4.516, 2.65, 12.892], [3.0, 10.305, 12.173], [1.618, 3.622, 13.11], [1.015, 7.371, 11.394], [3.98, 4.497, 8.392], [5.157, 0.792, 7.746], [2.161, 5.38, 10.033], [8.083, 10.209, 11.564], [3.312, 0.786, 10.96], [7.414, 4.981, 6.851], [7.892, 8.874, 10.687], [10.31, 9.323, 12.743], [7.532, 6.814, 20.192], [5.556, 6.072, 19.926], [7.212, 1.826, 20.434], [7.362, 8.247, 18.7], [9.207, 2.773, 20.61], [6.552, 2.55, 15.93], [8.944, 10.76, 16.887], [2.451, 0.723, 20.302], [2.851, 5.241, 17.186], [6.082, 10.525, 17.231], [2.213, 10.037, 24.482], [7.858, 5.612, 18.534], [2.211, 3.353, 22.956], [2.157, 4.433, 18.787], [5.71, 8.602, 22.962], [9.22, 9.248, 18.399], [3.961, 7.199, 22.476], [5.678, 3.134, 20.922], [9.212, 10.033, 24.487], [7.461, 9.721, 22.669], [2.21, 1.977, 24.429], [9.243, 8.227, 20.558], [4.012, 8.662, 18.898], [3.963, 0.688, 24.054], [7.627, 1.69, 17.303], [0.635, 1.79, 20.308], [2.211, 7.227, 24.432], [0.461, 9.72, 22.666], [0.464, 7.2, 22.475], [9.239, 8.221, 16.712], [0.461, 4.47, 22.664], [5.711, 3.354, 22.956], [7.462, 0.686, 24.055], [2.209, 4.786, 24.483], [7.46, 7.201, 22.476], [2.186, 3.232, 20.834], [3.96, 1.95, 22.472], [7.462, 5.937, 24.055], [0.464, 1.949, 22.471], [9.212, 3.353, 22.956], [9.237, 5.646, 20.635], [5.713, 4.782, 24.486], [7.23, 2.968, 18.833], [3.961, 5.937, 24.057], [7.463, 1.949, 22.472], [5.896, 9.595, 19.01], [0.462, 5.936, 24.054], [9.212, 7.224, 24.429], [2.031, 9.642, 19.086], [3.962, 4.471, 22.668], [2.445, 5.952, 20.094], [9.212, 8.603, 22.96], [2.352, 10.525, 17.443], [3.964, 9.723, 22.665], [9.211, 1.973, 24.425], [7.798, 10.779, 19.295], [2.212, 8.603, 22.959], [3.95, 2.135, 20.381], [0.462, 0.688, 24.052], [0.125, 10.636, 19.318], [4.025, 7.254, 20.398], [5.773, 8.466, 20.864], [5.711, 10.031, 24.49], [2.151, 8.361, 20.864], [9.212, 4.784, 24.484], [5.398, 0.751, 20.056], [9.192, 4.193, 18.883], [0.315, 5.464, 18.653], [0.398, 6.89, 20.295], [5.712, 1.971, 24.424], [7.462, 4.471, 22.666], [5.709, 7.222, 24.431], [3.788, 3.079, 18.638], [4.07, 6.971, 13.263], [4.139, 1.481, 16.437], [4.466, 9.175, 14.132], [5.608, 4.806, 17.682], [0.615, 3.428, 14.297], [0.616, 8.164, 18.665], [6.719, 1.923, 10.664], [8.31, 3.408, 14.162], [0.745, 6.769, 16.32], [4.714, 1.212, 13.633], [0.709, 2.918, 18.683], [9.059, 3.186, 17.053], [0.559, 1.43, 16.128], [8.728, 7.651, 11.213], [7.534, 9.262, 15.168]]}, "run_times": ["melt and quench of 2 cells with the learned potential PET-MAD, 64 runs (160 atoms): 2,282 to 7,462 s each on 4 vCPUs (AMD EPYC, Intel Xeon).", "r²SCAN relaxation, 126 runs (160 atoms): 100 to 864 s each on 16 vCPUs (AMD EPYC, Intel Xeon).", "HSE06 single point, 4 runs (160 atoms): 441 to 710 s each on 16 vCPUs (AMD EPYC, Intel Xeon)."]}